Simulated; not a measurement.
{"formula": "Sc6Ru5Sb", "space_group": "Immm", "property": "Mössbauer parameters", "of": {"nucleus": "121Sb"}, "method": {"name": "r²SCAN", "program": "dft", "known_error": "In our tests its isomer shifts missed 16 measured ones by 0.5 mm/s on average, and its quadrupole couplings missed 83 measured ones of various elements, three of them Sb's, by 10% in the median."}, "notes": ["The parameters are for atoms at rest. Velocities are for the γ ray of 37.13 keV. The coupling is eQVzz, for the ground level's tabulated quadrupole moment Q of −543 mb (Stone, IAEA, INDC(NDS)-0833, 2021).", "The isomer shift is against InSb, from the density at the nucleus by a straight line that is fitted to the measured shifts of 16 sites. In our tests that line put InSb itself at +0.47 mm/s, and not at zero. How well it ranks similar crystals hasn't been tested.", "Spin–orbit coupling is left out, which can move the gradients at and beside Sb. In our tests it moved some heavy elements' by next to nothing, and Bi's in Bi₂Se₃ by over half."], "caution": "Some of these results are doubtful; see the notes after them.", "structure": {"cell": {"a": 4.551, "b": 6.655, "c": 13.619}, "sites": [["Sc", "4g", 0, 0.2242, 0], ["Sc", "8l", 0, 0.263, 0.3259], ["Ru", "2b", 0, 0.5, 0.5], ["Ru", "4i", 0, 0, 0.1682], ["Ru", "4j", 0.5, 0, 0.3387], ["Sb", "2c", 0.5, 0.5, 0]], "relaxed_in": "r²SCAN", "starting_structure": "a calculated one from the Alexandria database"}, "values": {"sites": {"Sb": {"isomer_shift_mm_per_s": 1.57, "quadrupole_coupling_mm_per_s": 0.95, "Vzz_1e21_V_per_m2": -2.17, "asymmetry": 0.67, "Vzz_axis": "along c"}}}, "ground_state": {"method": "r²SCAN", "program": "dft", "energy_above_hull_meV_per_atom": 0, "magnetic_order": "none"}, "notes_on_the_results": {"notes": ["At Sb, a coarser mesh of k-points changes the quadrupole coupling by 0.18 mm/s.", "By Löwdin's projections, Sb's valence shell holds 1.52 s and 3.83 p electrons, of which the p orbital along the axis of Vzz holds 1.29 electrons, and the two across it 1.27 each on average. These counts move charge from anions to cations, so they compare only between sites with like neighbours, and to about 0.03 electron. In our tests an imbalance of under 0.2 electron followed the gradient poorly. In a few test crystals an s electron was worth about −19 mm/s of shift, and a p electron +1."]}, "run_times": {"this_property": ["r²SCAN single point with electric field gradients (12 atoms, 960 k-points): 17 s on 16 vCPUs (AMD EPYC).", "r²SCAN single point with electric field gradients (12 atoms, 432 k-points): 28 s on 4 vCPUs (AMD EPYC).", "r²SCAN single point (12 atoms, 432 k-points): 39 s on 4 vCPUs (AMD EPYC).", "Together these used 9.0 vCPU-minutes."]}}